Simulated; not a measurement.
{"film": "Mo", "face": "Mo(110)", "precursor": "Mo(CH2CHCH2)Cp(CO)2", "co_reactants": ["(CH3)2NNH2"], "abbreviations": {"CpH": "cyclopentadiene, C5H6", "Cp": "cyclopentadienyl, C5H5"}, "about": "A calculated cycle of thermal atomic layer deposition (ALD), in growth on one face of the film itself, so it says nothing of nucleation on another material. Its values are calculated, and use a measurement only where they say so. The precursor and the process may never have been tried, and volatility wasn't calculated. * marks an adsorbed species, (g) a gas and (s) a solid. Formulas show which atoms are joined, and no multiple bonds.", "caveat": "In rev-vdW-DF2's tests of this slab with Cl, CO and an adatom, a finer k-mesh than the energies' moved an energy of adsorption by up to 0.03 eV (1.5%), a wider cell (where the site was the same) by 0.02 eV (0.8%), and more held layers by 0.02 eV (0.9%), where the percentages are of those energies' mean size. ", "series": ["Thermal ALD on Mo(110) with (CH3)2NNH2, in which the metal's precursor changes", "Thermal ALD on Mo(110) from Mo(CH2CHCH2)Cp(CO)2, in which the co-reactant changes", "Thermal ALD from Mo(CH2CHCH2)Cp(CO)2 and (CH3)2NNH2, in which the film or its face changes"], "conditions": "Mo(CH2CHCH2)Cp(CO)2 at 10 Pa for 2 s, then (CH3)2NNH2 at 100 Pa for 10 s, each followed by 5 s in vacuum.", "method": {"slab": "The slab was cut from the crystal at rev-vdW-DF2's lattice (a = 3.149 Å), and is 6.7 Å thick, with its lowest 50% of atoms held.", "dft": "Plane-wave PAW DFT in our DFT code. Each adsorbed fragment and each step was calculated alone on a slab about 11 to 14 Å wide. Learned potentials proposed poses and paths, and rev-vdW-DF2 gave the structures and the adsorbates' harmonic vibrations. r²SCAN+rVV10, optB88-vdW and RPBE are single points on those. optB88-vdW is close kin to rev-vdW-DF2, so their agreement shows little. RPBE has no dispersion, and can leave a molecule unbound on those structures, which acts as a false barrier to its landing, so its kinetics means little for bulky precursors.", "network": "The steps were listed by rule: the loss of each ligand, the scissions of small fragments, chosen transfers of H and of ligands, and the ways to volatile products. A step outside that list may be faster. A metal complex or silane that any of our cycles doses is taken only in the pose in which it lands, even where a step makes it on the face. Some have a form that is lower by 0.2 to about 2 eV, so such a step can be far too slow. A larger ligand breaks down only by the one or two routes that a rough search with the learned potential PET-MAD found easiest, and takes H in one order. That choice matters: for one Ru precursor, adding other cycles' carbon fragments cut the growth 7 to 600 times, and the precursor's own deposition thousands of times.", "rates": "Harmonic transition-state theory, on the adsorbates' own modes less a saddle's lowest, with those under 50 cm⁻¹ raised to that, and ideal gases with their full entropy. There's no tunnelling, and equivalent paths count once. Diffusion and a molecule's landing in its adsorbed state are assumed to have no barrier. An atom joins or leaves a solid, with no barrier, as a bare adatom. On a flat face a lone one usually lies well above the solid, so the last ligand may leave more easily at a real step or island. A metal atom can also do so with one of the face's O, as at a kink, and in a further run with one halogen. Either can give etching, which may or may not be real. Where DFT's layers of a compound film's own elements, or of Al or Zn, gather into islands, atoms also pass straight between those and the solids, which can speed etching as well as growth, though a step's values are a lone adatom's. Other atoms first have to leave theirs.", "simulation": "Our own mean-field rate equations, with 15 sites a nm² and nothing fitted to measurements, ran from the clean face for up to 100 cycles. Residues can go on building up for thousands, so even a growth that isn't marked as still changing may later fall, or stop. By-products never return, one with a metal, Si or B but no C or H leaves no faster than its vapour pressure in that functional allows (where it isn't also a reactant, and the calculated solids and 100 Pa of O2 can make it up; RPBE's is often many powers of ten above the others', and can give false etching), and the face keeps its structure. In a cycle, residues stay on top and block the face, and a solid that their chemical potentials favour is only noted. The precursor was also run by itself, on the steps that all its cycles on this face share, and once more with its metal's carbides, nitrides, oxides and phosphides free to grow and one atomic layer of the film within reach. Any carbon of its own can also become graphite, with no barrier, in a third such run, and in no other. In those three its own O, and its N except on a nitride, are crowded as its other fragments are. No other solid has a surface of its own, so the model can miss the growth of an oxide that ends a real window. The cycles ended sooner only where they repeated exactly, or were very slow to integrate. Any others are marked as still changing if their deposit varied by over 5% plus 0.005 atoms a nm² in the last 30, unless they swing. A swing's mean can depend on the time steps. Bare foreign adatoms that are under 1e-20 a site name no solid, unless the face also holds islands of them, or bare carbon chains.", "crowding": "A fragment's binding weakens as in DFT's layers of it, or of one with the same two or more atoms other than H, and steeply beyond the densest, which a small cell can make too sharp for a large ligand. Any other, and NH3, is raised by the layer's spreading pressure times its van der Waals footprint, and if it's volatile by at most its binding. Any attraction in DFT's layers is left out, unless single atoms gather into islands. A gas with a calculated vapour pressure counts as volatile above 1e-4 Pa, a sharp switch that can itself start or stop the growth. Only this cycle's own layers lend their curves, so another cycle on this face may crowd the same fragment differently. A molecule that may lie on top of the layer takes almost no room, so one that evaporates slowly can pile up past a layer. A metal complex's saddle is raised as its reactants are, and any other by the mean of its two sides. There are no hydrogen bonds between unlike species, so NH3 and H2O are hindered too much. In 5678 of our rev-vdW-DF2 calculations of a fragment or a saddle in a layer of another, made after this rule was chosen, the mean rise was 0.52 eV, and 0.80 eV by this rule, whose mean error was 0.50 eV (77% of the rises' mean size). 40% of those layers were of O, CO, Cl or F, and 75% on pure metals. A full layer can jam, since a step's products need their whole size in it, which can give a false lack of growth. Growth can be very sensitive to those sizes: making one residue 7% smaller cut one cycle's a hundredfold, and giving fragments that differ only in H their own sizes, in place of one, moved some onsets by over 200 K, in several functionals alike. The model also assumes that H crowds only H, that bare metal atoms crowd only each other, that a co-reactant's own O, N, halogen, Si, B, Al or Zn species crowd only each other (but for O beside a halide or oxide precursor), and that all the rest crowd each other. In DFT's layers those groups do crowd each other. The assumption stands in for a real layer's defects and for reactions on top of it, so the groups' amounts can add up to more than a real face holds. One further run has a single group. Where a layer was calculated in two cells, and its lone fragment binds more strongly in the wider one than in the narrower, that gain is left out, as is any smaller repulsion."}, "checks_against_measurements": ["This model missed our pass mark against published processes (70% of each outcome right, and temperatures within 50 K, better than guessing their median and 75% in order). So did an earlier version, whose cases guided its changes. It ran at its own doses, on flat faces, and is fitted to no case, but wasn't built blind to any. Growth counted, self-limited or not, at any temperature that the paper tried, unless one foreign solid stayed favoured. The figures are rev-vdW-DF2's. Its new cases are too few for a pass. Of 6 processes that grew the metal, it grew it in 3, but all of those are just old cases with one more dose. In 6 that grew an oxide or a nitride, it grew no metal, but nothing else either. For 7 precursors, its temperatures of decomposition were a mean 219 K from the published ones (42% of the absolute temperature; +162 K with its sign), or 120 K (23%; +40 K) if their carbon can become graphite, against 85 K for guessing their median. Many of the published ones are only upper bounds, and one is disputed. On the old cases, which are no test of the changes, it grew the metal in 19 of the 24 that did (RPBE in 4, and rev-vdW-DF2 in 2 if every adsorbate crowds every other), and wrongly in 3 of the 11 that didn't. It was off by 78 K (16%; +58 K) in 18 lowest reported temperatures of growth, against 47 K for guessing, and by 267 K (50%; +255 K) in 8 of decomposition, or 126 K (24%; +37 K) with graphite, against 86 K. Temperatures outside 50 to 650 °C count as those ends, and without graphite 9 of the 15 precursors didn't decompose below 650 °C. Most of the processes that grew the metal burn the ligands of Ru, Rh or Ir, and none confirms the model's growth from a chloride, or of a silicide or an aluminide.", "Against the tabulated enthalpies of 26 whole reactions of 12 precursors (halides, carbonyls and RuO₄), for each molecule of precursor, the mean absolute error was 1.57 eV (47% of the mean size) in rev-vdW-DF2, 1.59 (47%) in r²SCAN+rVV10, 1.94 (57%) in optB88-vdW and 1.76 (52%) in RPBE. Every one was too far uphill in every method, so the methods' spread doesn't show this error. VASP repeated three of them in all but RPBE, and was a further 0.05 to 0.36 eV uphill (2% to 13% of the error). In rev-vdW-DF2, 93 differences between them of over 0.3 eV (5.1 on average) were 15% off, and 95% had the right sign. So rev-vdW-DF2 missed our pass mark (0.5 eV and 15%). For 3 that burn two precursors' ligands, the mean absolute error was 5.53 eV (8.9% of the mean size) in rev-vdW-DF2, 4.46 (7.1%) in r²SCAN+rVV10, 5.67 (9.1%) in optB88-vdW and 4.88 (7.8%) in RPBE. So rev-vdW-DF2 missed our pass mark (the same).", "Against 15 barriers of small molecules on Ru, Rh, Ir and NiAl, derived from measurements (three are those of functionals that match molecular beams, one of them RPBE), the mean absolute error was 0.41 eV (46% of the mean size) in rev-vdW-DF2, 0.50 (55%) in r²SCAN+rVV10, 0.35 (39%) in optB88-vdW and 0.16 (18%) in RPBE. On average rev-vdW-DF2 put the 7 from the gas 0.56 eV (77%) too low, the 5 splittings on the surface 0.29 eV (31%) too low and the 3 recombinations 0.28 eV (22%) too high. In rev-vdW-DF2, 29 differences between them of over 0.2 eV (0.87 on average) were 58% off, and 86% had the right sign. So rev-vdW-DF2 missed our pass mark (0.2 eV and 25%, with differences under 50% off and 85% right in sign). RPBE met it. Trends between faces are barely tested. No measured case had a halogen, a precursor or a large ligand, or was on Mo or a silicide.", "Against 9 binding energies of H, O and small molecules on Ru, Rh and Ir, derived from measurements, the mean absolute error was 0.33 eV (29% of the mean size) in rev-vdW-DF2, 0.49 (43%) in r²SCAN+rVV10, 0.33 (29%) in optB88-vdW and 0.29 (25%) in RPBE. In rev-vdW-DF2, all of them were too strong. RPBE's error is mostly that of NH₃ and two alkanes, which it binds too weakly or not at all. In rev-vdW-DF2, 7 differences between them of over 0.2 eV (0.61 on average) were 25% off, and 100% had the right sign. So rev-vdW-DF2 missed our pass mark (0.2 eV and 25%, with differences under 50% off and 85% right in sign). Trends between faces are barely tested. No measured case had a halogen, a precursor or a large ligand, or was on Mo or a compound."], "this_network": {"fragments": 106, "steps": {"with a saddle": 168, "with no saddle on their lowest proposed path": 2, "with an estimated top": 6}, "layers": 19}, "how_steps_are_given": "Each functional's list is the reaction energy and the barrier (electronic, in eV), and log10 of the rate constant per second at 200, 300 and 400 °C. All are for the bare face, and count from reactants that lie apart, so crowding changes them. A rate is the constant times each reactant's coverage, and a landing's is for one site at its dose's pressure. The bonds and the prefactor are rev-vdW-DF2's, and the prefactor goes with the electronic barrier at 300 °C. The lists of fastest steps rank only scissions, chosen transfers and desorption, and not additions or most other reverse steps, which may be faster.", "cycle": {"simulation": "rev-vdW-DF2's at 400 °C", "outcome": "no growth of Mo, with solid C favoured", "route": "A closed route for one unit of film, which doesn't run at any useful rate. It's pieced together from the commonest steps in any of that simulation's cycles, with a preference for taking up a co-reactant and for ordinary by-products.", "net": {"reaction": "Mo(CH2CHCH2)Cp(CO)2(g) + 3/2 (CH3)2NNH2(g) → Mo(s) + 13/6 CH3CHCH2(g) + 3/2 CH3NCH2(g) + 3/2 HCN(g) + 2 CO(g)", "electronic energy, and free energy at 200, 300 and 400 °C with each gas at 1 bar, in eV": {"rev-vdW-DF2": [3.53, -0.71, -1.5, -2.29], "r²SCAN+rVV10": [3.89, -0.35, -1.14, -1.93], "optB88-vdW": [3.27, -0.97, -1.77, -2.55], "RPBE": [2.21, -2.03, -2.82, -3.6]}, "agreement": "The functionals agree on the sign at 300 °C, where they differ by up to 1.68 eV, or 93% of its mean size.", "by_other_methods": {"about": "Enthalpy at 298 K, partly from measurement. The gases and the solid's free atoms are in each method, in Gaussians, with rev-vdW-DF2's vibrations. The atoms condense by their elements' measured enthalpies of sublimation (CRC Handbook, 2000), and a compound forms from its elements in rev-vdW-DF2. It has no spin–orbit coupling, whose lowering of a heavy atom would put deposition further downhill. No rate or simulation uses it. Against the tabulated enthalpies of 12 reductions of gaseous halides and oxides by H₂, the mean absolute error was 0.46 eV (20% of the mean size) in ωB97M-V, 0.55 (23%) in ωB97M(2) and 0.35 (15%) in CCSD(T). So ωB97M-V missed our pass mark (0.5 eV and 15%). On the 26 reactions by which the slabs' methods were checked, the mean absolute error was 0.72 eV (21% of the mean size) in ωB97M-V, 0.85 (25%) in ωB97M(2) and 0.32 (9.4%) in CCSD(T). On the 3 that burn ligands, the mean absolute error was 1.68 eV (2.7% of the mean size) in ωB97M-V, 1.68 (2.7%) in ωB97M(2) and 0.32 (2.1%) in CCSD(T) (on the 1 that gave a value). No scored case had Rh or Ir.", "enthalpy_at_25_°C_eV": {"CCSD(T)": 1.51, "ωB97M-V": 1.37, "ωB97M(2)": 2.06}}}, "doses": [{"dose": "Mo(CH2CHCH2)Cp(CO)2", "sum": "Mo(CH2CHCH2)Cp(CO)2(g) + 3 H* → Mo(s) + 13/6 CH3CHCH2(g) + 2 CO(g) + 3/4 C2*", "steps": [{"step": "Mo(CH2CHCH2)Cp(CO)2(g) → Mo(CH2CHCH2)Cp(CO)2*", "rev-vdW-DF2": [-5.17, 0.0, 3.7, 3.7, 3.6], "r²SCAN+rVV10": [-5.74, 0.0, 3.7, 3.7, 3.6], "optB88-vdW": [-4.85, 0.0, 3.7, 3.7, 3.6], "RPBE": [-2.33, 0.0, 3.7, 3.7, 3.6]}, {"step": "Mo(CH2CHCH2)Cp(CO)2* → MoCp(CO)2* + CH2CHCH2*", "times": "13/6", "note": "Its top isn't a converged saddle, but is held where a learned potential's was.", "rev-vdW-DF2": [-1.34, 0.14, 11.3, 11.6, 11.8], "r²SCAN+rVV10": [-1.46, 0.15, 11.2, 11.5, 11.7], "optB88-vdW": [-1.33, 0.1, 11.7, 11.9, 12.1], "RPBE": [-1.49, 0.12, 11.5, 11.7, 11.9], "log10_prefactor": 12.8}, {"step": "MoCp(CO)2* → MoCp(CO)* + CO*", "rev-vdW-DF2": [0.77, 0.92, 3.3, 5.1, 6.3], "r²SCAN+rVV10": [0.76, 0.96, 2.9, 4.7, 5.9], "optB88-vdW": [0.88, 0.9, 3.5, 5.2, 6.4], "RPBE": [1.12, 1.12, 2.6, 4.5, 5.9], "bonds_at_the_saddle": "Mo–C 2.69 Å", "log10_prefactor": 13.1}, {"step": "MoCp(CO)* → Mo(Cp)* + CO*", "rev-vdW-DF2": [0.57, 1.07, 1.7, 3.9, 5.5], "r²SCAN+rVV10": [0.62, 1.15, 0.8, 3.2, 4.9], "optB88-vdW": [0.5, 0.87, 3.8, 5.7, 7.0], "RPBE": [0.38, 0.38, 9.1, 10.1, 10.7], "bonds_at_the_saddle": "Mo–C 3.48 Å", "log10_prefactor": 13.3}, {"step": "Mo(Cp)* → Mo* + (Cp)*", "rev-vdW-DF2": [-0.03, 0.15, 11.0, 11.3, 11.5], "r²SCAN+rVV10": [-0.05, 0.18, 10.7, 11.1, 11.3], "optB88-vdW": [-0.07, 0.11, 11.4, 11.7, 11.9], "RPBE": [-0.12, 0.11, 11.4, 11.6, 11.8], "bonds_at_the_saddle": "Mo–C 3.27 Å", "log10_prefactor": 12.6}, {"step": "(Cp)* → CHCHCHCHCH*", "rev-vdW-DF2": [-0.53, 0.63, 6.7, 7.8, 8.6], "r²SCAN+rVV10": [-0.61, 0.65, 6.6, 7.7, 8.5], "optB88-vdW": [-0.52, 0.66, 6.4, 7.6, 8.4], "RPBE": [-0.46, 0.69, 6.2, 7.4, 8.2], "bonds_at_the_saddle": "C–C 2.00 Å", "log10_prefactor": 13.4}, {"step": "CHCHCHCHCH* → CHCHCCHCH* + H*", "rev-vdW-DF2": [-0.44, 0.43, 10.5, 11.0, 11.4], "r²SCAN+rVV10": [-0.53, 0.4, 10.7, 11.2, 11.6], "optB88-vdW": [-0.42, 0.48, 9.9, 10.5, 11.0], "RPBE": [-0.38, 0.49, 9.8, 10.5, 10.9], "bonds_at_the_saddle": "C–H 1.54 Å", "log10_prefactor": 14.8}, {"step": "CHCHCCHCH* → CHCHCCH* + CH*", "rev-vdW-DF2": [-0.7, 0.56, 7.8, 8.7, 9.4], "r²SCAN+rVV10": [-0.83, 0.51, 8.3, 9.2, 9.8], "optB88-vdW": [-0.64, 0.67, 6.5, 7.7, 8.6], "RPBE": [-0.72, 0.61, 7.2, 8.2, 9.0], "bonds_at_the_saddle": "C–C 1.90 Å", "log10_prefactor": 13.6}, {"step": "CHCHCCH* → C2H2* + CHC*", "rev-vdW-DF2": [-0.95, 0.41, 8.9, 9.6, 10.1], "r²SCAN+rVV10": [-1.09, 0.4, 9.0, 9.7, 10.2], "optB88-vdW": [-0.95, 0.46, 8.4, 9.2, 9.8], "RPBE": [-0.97, 0.46, 8.4, 9.2, 9.8], "bonds_at_the_saddle": "C–C 1.85 Å", "log10_prefactor": 13.2}, {"step": "CHC* → C2* + H*", "times": "5/6", "rev-vdW-DF2": [-0.15, 1.0, 3.8, 5.5, 6.6], "r²SCAN+rVV10": [-0.21, 1.02, 3.6, 5.3, 6.5], "optB88-vdW": [-0.14, 1.05, 3.3, 5.1, 6.3], "RPBE": [-0.1, 1.05, 3.3, 5.0, 6.3], "bonds_at_the_saddle": "C–H 1.39 Å", "log10_prefactor": 14.3}, {"step": "CH2CHCH2* + H* → CH3CHCH2*", "times": "13/6", "rev-vdW-DF2": [0.69, 1.01, 2.5, 4.4, 5.8], "r²SCAN+rVV10": [0.79, 1.11, 1.4, 3.6, 5.1], "optB88-vdW": [0.61, 0.99, 2.8, 4.7, 6.0], "RPBE": [0.48, 0.92, 3.5, 5.3, 6.5], "bonds_at_the_saddle": "C–H 1.54 Å", "log10_prefactor": 13.3}, {"step": "CH3CHCH2* → CH3CHCH2(g)", "times": "13/6", "rev-vdW-DF2": [1.74, 1.74, -0.9, 2.4, 4.6], "r²SCAN+rVV10": [1.98, 1.98, -3.4, 0.3, 2.8], "optB88-vdW": [1.62, 1.62, 0.3, 3.4, 5.5], "RPBE": [0.72, 0.72, 10.0, 11.3, 12.2], "log10_prefactor": 17.6}, {"step": "CHC* + H* → C2H2*", "times": "1/6", "rev-vdW-DF2": [0.03, 1.1, 2.0, 4.1, 5.5], "r²SCAN+rVV10": [0.08, 1.2, 1.0, 3.2, 4.8], "optB88-vdW": [0.01, 1.11, 1.9, 4.0, 5.4], "RPBE": [-0.01, 1.1, 2.0, 4.1, 5.5], "bonds_at_the_saddle": "C–H 1.69 Å", "log10_prefactor": 13.8}, {"step": "C2* → 2 C*", "times": "1/12", "rev-vdW-DF2": [0.13, 1.78, -5.2, -2.0, 0.3], "r²SCAN+rVV10": [0.1, 1.82, -5.6, -2.3, 0.1], "optB88-vdW": [0.21, 1.78, -5.1, -1.9, 0.4], "RPBE": [0.35, 1.74, -4.7, -1.5, 0.7], "bonds_at_the_saddle": "C–C 2.06 Å", "log10_prefactor": 13.7}, {"step": "CO* → CO(g)", "times": "2", "rev-vdW-DF2": [1.97, 1.97, -4.7, -1.1, 1.4], "r²SCAN+rVV10": [2.17, 2.17, -6.7, -2.8, -0.1], "optB88-vdW": [1.91, 1.91, -4.0, -0.5, 1.8], "RPBE": [1.45, 1.45, 0.9, 3.5, 5.3], "log10_prefactor": 16.2}, {"step": "C* + H* → CH*", "times": "1/6", "rev-vdW-DF2": [0.01, 1.12, 1.5, 3.6, 5.0], "r²SCAN+rVV10": [0.03, 1.21, 0.5, 2.7, 4.3], "optB88-vdW": [-0.04, 1.13, 1.4, 3.5, 4.9], "RPBE": [-0.16, 1.08, 1.9, 3.9, 5.3], "bonds_at_the_saddle": "C–H 1.53 Å", "log10_prefactor": 13.4}, {"step": "C2H2* + CH* → CHCHCH*", "times": "7/6", "rev-vdW-DF2": [1.16, 1.34, -1.6, 0.9, 2.7], "r²SCAN+rVV10": [1.32, 1.47, -3.0, -0.2, 1.7], "optB88-vdW": [1.18, 1.36, -1.9, 0.7, 2.5], "RPBE": [1.22, 1.38, -2.0, 0.6, 2.4], "bonds_at_the_saddle": "C–C 1.84 Å", "log10_prefactor": 12.7}, {"step": "CHCHCH* + H* → CH2CHCH*", "times": "7/6", "rev-vdW-DF2": [0.43, 0.82, 4.0, 5.6, 6.7], "r²SCAN+rVV10": [0.51, 0.91, 3.0, 4.8, 6.0], "optB88-vdW": [0.37, 0.78, 4.4, 5.9, 7.0], "RPBE": [0.35, 0.76, 4.7, 6.1, 7.2], "bonds_at_the_saddle": "C–H 1.53 Å", "log10_prefactor": 12.8}, {"step": "MoCp(CO)2* + CH2CHCH* → Mo(CH2CHCH)Cp(CO)2*", "times": "7/6", "rev-vdW-DF2": [0.57, 1.02, 2.1, 4.0, 5.4], "r²SCAN+rVV10": [0.7, 1.12, 1.1, 3.2, 4.6], "optB88-vdW": [0.56, 1.01, 2.2, 4.1, 5.5], "RPBE": [0.66, 1.11, 1.2, 3.3, 4.7], "bonds_at_the_saddle": "Mo–C 3.54 Å", "log10_prefactor": 13.0}, {"step": "Mo(CH2CHCH)Cp(CO)2* + H* → Mo(CH2CHCH2)Cp(CO)2*", "times": "7/6", "rev-vdW-DF2": [1.14, 1.6, -3.3, -0.4, 1.7], "r²SCAN+rVV10": [1.17, 1.63, -3.7, -0.7, 1.5], "optB88-vdW": [1.14, 1.65, -3.8, -0.8, 1.4], "RPBE": [1.17, 1.71, -4.5, -1.3, 0.9], "bonds_at_the_saddle": "C–H 1.59 Å", "log10_prefactor": 13.7}, {"step": "Mo* → Mo(s)", "reaction_energy_eV": {"rev-vdW-DF2": -1.12, "r²SCAN+rVV10": -1.18, "optB88-vdW": -1.03, "RPBE": -0.99}}]}, {"dose": "(CH3)2NNH2", "sum": "3/2 (CH3)2NNH2(g) + 3/4 C2* → 3/2 CH3NCH2(g) + 3/2 HCN(g) + 3 H*", "steps": [{"step": "(CH3)2NNH2(g) → (CH3)2NNH2*", "times": "3/2", "rev-vdW-DF2": [-1.78, 0.0, 5.0, 5.0, 4.9], "r²SCAN+rVV10": [-1.97, 0.0, 5.0, 5.0, 4.9], "optB88-vdW": [-1.8, 0.0, 5.0, 5.0, 4.9], "RPBE": [-0.61, 0.0, 5.0, 4.8, 4.2]}, {"step": "(CH3)2NNH2* → N(CH3)2* + NH2*", "times": "3/2", "rev-vdW-DF2": [-2.32, 0.34, 10.8, 11.3, 11.7], "r²SCAN+rVV10": [-2.42, 0.45, 9.6, 10.3, 10.8], "optB88-vdW": [-2.35, 0.29, 11.3, 11.7, 12.0], "RPBE": [-2.22, 0.32, 10.9, 11.4, 11.8], "bonds_at_the_saddle": "N–N 1.84 Å", "log10_prefactor": 14.3}, {"step": "N(CH3)2* → CH3NCH2* + H*", "times": "3/2", "rev-vdW-DF2": [-0.8, 0.67, 7.1, 8.1, 8.8], "r²SCAN+rVV10": [-0.91, 0.65, 7.3, 8.3, 8.9], "optB88-vdW": [-0.7, 0.78, 5.9, 7.1, 8.0], "RPBE": [-0.68, 0.76, 6.1, 7.3, 8.1], "bonds_at_the_saddle": "C–H 1.40 Å", "log10_prefactor": 14.0}, {"step": "CH3NCH2* → CH3NCH2(g)", "times": "3/2", "rev-vdW-DF2": [2.67, 2.67, -10.3, -5.4, -2.0], "r²SCAN+rVV10": [2.92, 2.92, -13.1, -7.7, -4.0], "optB88-vdW": [2.59, 2.59, -9.5, -4.8, -1.5], "RPBE": [1.6, 1.6, 1.0, 3.9, 5.9], "log10_prefactor": 18.0}, {"step": "C2* → 2 C*", "times": "3/4", "values": "as above"}, {"step": "NH2* → NH* + H*", "times": "3/2", "rev-vdW-DF2": [-0.92, 0.52, 9.3, 10.0, 10.5], "r²SCAN+rVV10": [-1.03, 0.5, 9.5, 10.1, 10.6], "optB88-vdW": [-0.89, 0.59, 8.5, 9.3, 9.9], "RPBE": [-0.81, 0.62, 8.2, 9.1, 9.7], "bonds_at_the_saddle": "N–H 1.27 Å", "log10_prefactor": 14.5}, {"step": "NH* → H* + N*", "times": "3/2", "rev-vdW-DF2": [-0.2, 1.16, 2.6, 4.5, 5.9], "r²SCAN+rVV10": [-0.25, 1.21, 2.1, 4.1, 5.5], "optB88-vdW": [-0.2, 1.22, 2.0, 4.0, 5.4], "RPBE": [-0.2, 1.19, 2.4, 4.3, 5.7], "bonds_at_the_saddle": "N–H 1.30 Å", "log10_prefactor": 14.8}, {"step": "C* + H* → CH*", "times": "3/2", "values": "as above"}, {"step": "CH* + N* → HCN*", "times": "3/2", "rev-vdW-DF2": [0.62, 1.64, -4.7, -1.6, 0.6], "r²SCAN+rVV10": [0.73, 1.78, -6.2, -2.9, -0.5], "optB88-vdW": [0.67, 1.66, -4.9, -1.8, 0.4], "RPBE": [0.67, 1.67, -5.0, -1.9, 0.3], "bonds_at_the_saddle": "C–N 1.87 Å", "log10_prefactor": 12.8}, {"step": "HCN* → HCN(g)", "times": "3/2", "rev-vdW-DF2": [3.36, 3.36, -18.3, -12.1, -7.8], "r²SCAN+rVV10": [3.65, 3.65, -21.4, -14.7, -10.0], "optB88-vdW": [3.23, 3.23, -16.9, -11.0, -6.8], "RPBE": [2.58, 2.58, -9.9, -5.2, -1.9], "log10_prefactor": 17.4}]}]}, "competing_reactions": {"fastest_steps_of_each_reactant_and_ligand": {"Mo(CH2CHCH2)Cp(CO)2*": [{"step": "Mo(CH2CHCH2)Cp(CO)2* → MoCp(CO)2* + CH2CHCH2*", "values": "as above"}, {"step": "Mo(CH2CHCH2)Cp(CO)2* → Mo(CH2CHCH)Cp(CO)2* + H*", "rev-vdW-DF2": [-1.14, 0.46, 9.8, 10.5, 11.0], "r²SCAN+rVV10": [-1.17, 0.46, 9.8, 10.5, 10.9], "optB88-vdW": [-1.14, 0.51, 9.3, 10.1, 10.6], "RPBE": [-1.17, 0.54, 9.0, 9.8, 10.4], "bonds_at_the_saddle": "C–H 1.59 Å", "log10_prefactor": 14.5}, {"step": "Mo(CH2CHCH2)Cp(CO)2* → Mo(CH2CHCH2)Cp(CO)* + CO*", "rev-vdW-DF2": [-0.02, 0.38, 8.9, 9.7, 10.2], "r²SCAN+rVV10": [-0.06, 0.42, 8.5, 9.3, 9.9], "optB88-vdW": [-0.1, 0.35, 9.3, 9.9, 10.4], "RPBE": [-0.27, 0.4, 8.7, 9.5, 10.0], "bonds_at_the_saddle": "Mo–C 2.74 Å", "log10_prefactor": 13.0}, {"step": "Mo(CH2CHCH2)Cp(CO)2* → Mo(CH2CHCH2)Cp(CO)2(g)", "rev-vdW-DF2": [5.17, 5.17, -35.8, -26.0, -19.1], "r²SCAN+rVV10": [5.74, 5.74, -41.9, -31.0, -23.4], "optB88-vdW": [4.85, 4.85, -32.4, -23.2, -16.7], "RPBE": [2.33, 2.33, -5.5, -1.0, 2.2], "log10_prefactor": 19.5}], "(CH3)2NNH2*": [{"step": "(CH3)2NNH2* → N(CH3)2* + NH2*", "values": "as above"}, {"step": "(CH3)2NNH2* → CH3N(CH2)NH2* + H*", "rev-vdW-DF2": [-0.79, 0.5, 8.8, 9.4, 9.9], "r²SCAN+rVV10": [-0.89, 0.52, 8.5, 9.3, 9.8], "optB88-vdW": [-0.68, 0.58, 7.9, 8.7, 9.3], "RPBE": [-0.56, 0.63, 7.3, 8.2, 8.9], "bonds_at_the_saddle": "C–H 1.43 Å", "log10_prefactor": 13.8}, {"step": "(CH3)2NNH2* → (CH3)2NNH2(g)", "rev-vdW-DF2": [1.78, 1.78, -0.2, 3.0, 5.1], "r²SCAN+rVV10": [1.97, 1.97, -2.2, 1.3, 3.7], "optB88-vdW": [1.8, 1.8, -0.4, 2.7, 4.9], "RPBE": [0.61, 0.61, 12.3, 13.1, 13.1], "log10_prefactor": 18.6}], "CH2CHCH2*": [{"step": "CH2CHCH2* → CH2CHCH* + H*", "rev-vdW-DF2": [-0.37, 0.53, 9.2, 10.0, 10.6], "r²SCAN+rVV10": [-0.41, 0.58, 8.7, 9.6, 10.3], "optB88-vdW": [-0.37, 0.54, 9.1, 9.9, 10.5], "RPBE": [-0.35, 0.57, 8.9, 9.7, 10.4], "bonds_at_the_saddle": "C–H 1.76 Å", "log10_prefactor": 14.7}], "(Cp)*": [{"step": "(Cp)* → CHCHCHCHCH*", "values": "as above"}, {"step": "(Cp)* → cyclo[CCHCHCHCH]* + H*", "rev-vdW-DF2": [-0.31, 0.75, 6.2, 7.3, 8.2], "r²SCAN+rVV10": [-0.41, 0.75, 6.2, 7.4, 8.2], "optB88-vdW": [-0.29, 0.8, 5.7, 6.9, 7.8], "RPBE": [-0.27, 0.78, 5.9, 7.1, 8.0], "bonds_at_the_saddle": "C–H 1.51 Å", "log10_prefactor": 14.0}], "CO*": [{"step": "CO* → C* + O*", "rev-vdW-DF2": [-1.73, 0.83, 3.9, 5.4, 6.4], "r²SCAN+rVV10": [-1.88, 0.9, 3.1, 4.7, 5.8], "optB88-vdW": [-1.71, 0.82, 4.0, 5.4, 6.4], "RPBE": [-1.4, 1.03, 1.8, 3.6, 4.9], "bonds_at_the_saddle": "C–O 1.88 Å", "log10_prefactor": 12.7}, {"step": "CO* → CO(g)", "values": "as above"}]}, "the_precursor_alone": {"about": "One dose and purge of the precursor on the clean face at 400 °C, in rev-vdW-DF2's simulation.", "gases_given_off_less_taken_up_per_nm2": {"H2(g)": 4.1, "Mo(CH2CHCH2)Cp(CO)2(g)": -1.6}, "left_on_each_nm2": {"C2*": 2.4, "MoCp(CO)2*": 1.5, "C*": 0.51, "O*": 0.16}, "one_of_its_routes": "Mo(CH2CHCH2)Cp(CO)2(g) → MoCp(CO)2* + 5/2 H2(g) + 3/2 C2*", "steps": [{"step": "Mo(CH2CHCH2)Cp(CO)2(g) → Mo(CH2CHCH2)Cp(CO)2*", "values": "as above"}, {"step": "Mo(CH2CHCH2)Cp(CO)2* → MoCp(CO)2* + CH2CHCH2*", "values": "as above"}, {"step": "CH2CHCH2* → CH2CHCH* + H*", "values": "as above"}, {"step": "CH2CHCH* → CHCHCH* + H*", "rev-vdW-DF2": [-0.43, 0.39, 10.3, 10.8, 11.2], "r²SCAN+rVV10": [-0.51, 0.4, 10.2, 10.7, 11.1], "optB88-vdW": [-0.37, 0.41, 10.0, 10.6, 11.0], "RPBE": [-0.35, 0.4, 10.1, 10.7, 11.1], "bonds_at_the_saddle": "C–H 1.53 Å", "log10_prefactor": 14.2}, {"step": "CHCHCH* → C2H2* + CH*", "rev-vdW-DF2": [-1.16, 0.17, 11.2, 11.5, 11.7], "r²SCAN+rVV10": [-1.32, 0.15, 11.5, 11.8, 11.9], "optB88-vdW": [-1.18, 0.18, 11.1, 11.5, 11.7], "RPBE": [-1.22, 0.16, 11.4, 11.6, 11.9], "bonds_at_the_saddle": "C–C 1.84 Å", "log10_prefactor": 13.1}, {"step": "C2H2* → CHC* + H*", "rev-vdW-DF2": [-0.03, 1.07, 3.5, 5.3, 6.5], "r²SCAN+rVV10": [-0.08, 1.12, 3.0, 4.8, 6.1], "optB88-vdW": [-0.01, 1.1, 3.2, 5.0, 6.3], "RPBE": [0.01, 1.12, 3.0, 4.9, 6.2], "bonds_at_the_saddle": "C–H 1.69 Å", "log10_prefactor": 14.7}, {"step": "CHC* → C2* + H*", "values": "as above"}, {"step": "CH* → C* + H*", "rev-vdW-DF2": [-0.01, 1.11, 2.3, 4.2, 5.5], "r²SCAN+rVV10": [-0.03, 1.18, 1.5, 3.5, 4.9], "optB88-vdW": [0.04, 1.17, 1.6, 3.6, 5.0], "RPBE": [0.16, 1.24, 0.9, 3.0, 4.5], "bonds_at_the_saddle": "C–H 1.53 Å", "log10_prefactor": 13.9}, {"step": "2 C* → C2*", "times": "1/2", "rev-vdW-DF2": [-0.13, 1.65, -4.3, -1.3, 0.9], "r²SCAN+rVV10": [-0.1, 1.72, -5.0, -1.9, 0.4], "optB88-vdW": [-0.21, 1.57, -3.5, -0.6, 1.4], "RPBE": [-0.35, 1.39, -1.5, 1.1, 2.8], "bonds_at_the_saddle": "C–C 2.06 Å", "log10_prefactor": 13.2}, {"step": "2 H* → H2*, with no saddle by assumption", "times": "5/2", "note": "Many starts of H2* fell apart as they relaxed on the learned potential PET-MAD, so the simulation lets it split and rejoin with no saddle, beside any path that has one. DFT didn't test that.", "reaction_energy_eV": {"rev-vdW-DF2": 1.01, "r²SCAN+rVV10": 1.13, "optB88-vdW": 0.99, "RPBE": 0.95}}, {"step": "H2* → H2(g)", "times": "5/2", "rev-vdW-DF2": [0.4, 0.4, 10.5, 11.1, 11.6], "r²SCAN+rVV10": [0.49, 0.49, 9.5, 10.3, 10.9], "optB88-vdW": [0.35, 0.35, 11.0, 11.6, 11.9], "RPBE": [0.21, 0.21, 12.6, 12.8, 13.0], "log10_prefactor": 14.7}]}, "by_thermodynamics": {"about": "Each reactant's most favourable overall reaction by itself or with the film, whatever its rate, among the calculated solids and this network's gases, by rev-vdW-DF2's free energy at 300 °C.", "Mo(CH2CHCH2)Cp(CO)2": {"reaction": "20 Mo(s) + Mo(CH2CHCH2)Cp(CO)2(g) → 10 Mo2C(s) + MoO2(s) + 5 H2(g)", "electronic energy, and free energy at 200, 300 and 400 °C with each gas at 1 bar, in eV": {"rev-vdW-DF2": [-9.21, -12.23, -12.58, -12.96], "r²SCAN+rVV10": [-8.45, -11.48, -11.83, -12.21], "optB88-vdW": [-8.87, -11.89, -12.24, -12.62], "RPBE": [-5.31, -8.34, -8.69, -9.06]}, "agreement": "The functionals agree on the sign at 300 °C, where they differ by up to 3.89 eV, or 34% of its mean size."}, "(CH3)2NNH2": {"reaction": "8 Mo(s) + (CH3)2NNH2(g) → 2 Mo2C(s) + 2 Mo2N(s) + 4 H2(g)", "electronic energy, and free energy at 200, 300 and 400 °C with each gas at 1 bar, in eV": {"rev-vdW-DF2": [-3.04, -5.58, -5.91, -6.26], "r²SCAN+rVV10": [-2.55, -5.09, -5.43, -5.77], "optB88-vdW": [-3.06, -5.6, -5.93, -6.28], "RPBE": [-1.41, -3.95, -4.28, -4.63]}, "agreement": "The functionals agree on the sign at 300 °C, where they differ by up to 1.65 eV, or 31% of its mean size."}}, "decomposition_in_the_gas": {"method": "Single points in Gaussian bases in our DFT code, on PBE0-D3(BJ) structures, for the single steps that a search with the learned potential OrbMol-v2 found likeliest. Saddles have transition-state theory's rates, and bonds that break without one a ceiling, from rejoining at every collision. The rates are for 10 Pa of the vapour in 100 Pa of N2, and are forward ones alone, so less is lost where the products rejoin. Surfaces, chains and routes of several steps aren't counted, and can be far faster. Against 5 measured rates of silanes' and aluminium alkyls' eliminations at high pressure, the rates were off by a mean factor of 18.1 in ωB97M-V, 19.8 in PBE0-D3(BJ) and 86.0 in r²SCAN-D4. As free-energy barriers, in ωB97M-V, 8 differences between them of over 0.2 eV (0.68 on average) were 29% off, and 100% had the right sign. So ωB97M-V missed our pass mark (tenfold, with differences under 50% off and 85% right in sign). No transition metal's rate was checked, nor the slowing at low pressure. These rates aren't in the simulation.", "Mo(CH2CHCH2)Cp(CO)2": {"fastest_at_400_°C": "Mo(CH2CHCH2)Cp(CO)2 → Mo(CH2CHCH2)Cp(CO) + CO", "log10 of a ceiling on the calculated channels' forward rate per second at 200, 300 and 400 °C": {"ωB97M-V": [-2.1, 1.5, 4.0], "PBE0-D3(BJ)": [-6.0, -1.7, 1.3], "r²SCAN-D4": [-6.8, -2.4, 0.7], "ωB97M(2)": [-4.1, -0.2, 2.6], "CCSD(T)": [-3.4, 0.4, 3.1]}}, "(CH3)2NNH2": {"fastest_at_400_°C": "(CH3)2NNH2 → N(CH3)2 + NH2", "log10 of a ceiling on the calculated channels' forward rate per second at 200, 300 and 400 °C": {"ωB97M-V": [-9.6, -4.9, -1.7], "PBE0-D3(BJ)": [-8.5, -4.0, -1.1], "r²SCAN-D4": [-6.3, -2.5, 0.1], "ωB97M(2)": [-10.2, -5.3, -2.0], "CCSD(T)": [-9.4, -4.7, -1.6]}}}}, "simulated_growth": {"about": "Simulated every 25 °C. Growth is the metal's atoms a nm² in the last cycle, and counts from 0.15. It's unlimited, as in chemical vapour deposition, if it's over 30 or if a dose of the precursor by itself still deposits over a quarter as much after 200 to 1,900 s of it, on the shared steps, which lack any traps or routes that this cycle's add. That deposit may then still be changing, by tenfold or more. What one reactant deposits otherwise is named at about that share, and etching is a net loss of the metal. Such rates assume an endless supply of gas. Self-limited growth needn't be saturated, since the cycle may clear the residues that stop a reactant by itself. A window is where growth is self-limited, the metal's share of the deposit is within 9 at.% of the film's, the precursor doesn't go on depositing with its residues, and no foreign solid is named. One is named only if it's favoured at the end of every dose (in unlimited growth, of the precursor's), among the elements and the incomplete set of compounds, nearly all binary, that were calculated. The face also has to hold over one atom a nm² of each of its foreign elements, even if only in whole ligands, so a solid may be favoured within a window too. Of several, the one that gains most for each of its atoms is named, though another may be more stable. All four functionals put every checked deposition from a halide, a carbonyl or RuO4 too far uphill, by about half of its enthalpy's mean size, so a lack of growth, or etching, may be false even where they agree.", "doubt": "As the precursor lands, a ligand already lets go of much of its hold on the metal, so its binding includes that, and its first barriers aren't those of the whole molecule. Whether a search finds such a form is partly chance, and can make similar precursors' binding differ by over 2 eV. The precursor's carbon has no sink in the model's main runs, so any that stays shuts the face, and limits the growth by assumption. A lack of deposition by the precursor alone, or a window's upper end, is therefore no sign that it's stable. In the other limit, if its carbon can also become graphite with no barrier, which may be too easy, the precursor alone first goes on depositing at 525 °C in rev-vdW-DF2. Only bare C atoms and chains become graphite, so any other fragments can jam the face, and delay that by over 100 K.", "rev-vdW-DF2": {"outcomes": {"50 to 650 °C": "no growth of Mo, with solid C favoured"}, "°C": [100, 150, 200, 250, 300, 350, 400], "Mo in a cycle": [0, 0, 0, 0, 0, 0, 0], "Mo from the precursor alone, with no sink for its carbon": [0, 0, 0, 0, 0, 0, 0], "Mo from the precursor alone, if its residues can form solids, and its carbon graphite, with no barrier": [0, 0, 0, 0, 0, 0, 0], "C left in broken ligands by its first dose": [4.9, 4.8, 4.7, 4.7, 4.8, 4.8, 5.2], "at_400_°C_where_the_cycles_give_no_growth": {"left_on_each_nm2": {"C2*": 2.4, "N*": 1.5, "MoCp(CO)2*": 1.5, "C*": 0.51}, "most_limiting_step": "The face is still slowly filling with C, of which the doses remove less than they bring."}}, "r²SCAN+rVV10": {"outcomes": {"50 to 650 °C": "no growth of Mo, with solid C favoured"}, "°C": [100, 150, 200, 250, 300, 350, 400], "Mo in a cycle": [0, 0, 0, 0, 0, 0, 0], "Mo from the precursor alone, with no sink for its carbon": [0, 0, 0, 0, 0, 0, 0], "Mo from the precursor alone, if its residues can form solids, and its carbon graphite, with no barrier": [0, 0, 0, 0, 0, 0, 0], "C left in broken ligands by its first dose": [4.9, 4.8, 4.7, 4.7, 4.7, 4.8, 4.9], "at_400_°C_where_the_cycles_give_no_growth": {"left_on_each_nm2": {"C2*": 2.3, "MoCp(CO)2*": 1.6, "C*": 0.23, "N*": 0.11}, "most_limiting_step": "None was found within a few cycles, but making C* + O* → CO* ten times faster both ways helps later. Over the last 20 of 200 more cycles the mean growth is 1.8e-07 with that haste, and 9e-08 without. No other step was followed so long."}}, "optB88-vdW": {"outcomes": {"50 to 650 °C": "no growth of Mo, with solid C favoured"}, "°C": [100, 150, 200, 250, 300, 350, 400], "Mo in a cycle": [0, 0, 0, 0, 0, 0, 0], "Mo from the precursor alone, with no sink for its carbon": [0, 0, 0, 0, 0, 0, 0], "Mo from the precursor alone, if its residues can form solids, and its carbon graphite, with no barrier": [0, 0, 0, 0, 0, 0, 0], "C left in broken ligands by its first dose": [4.9, 4.7, 4.7, 4.7, 4.8, 4.9, 5.4], "at_400_°C_where_the_cycles_give_no_growth": {"left_on_each_nm2": {"N*": 6.2, "C2*": 2.4, "MoCp(CO)2*": 1.4, "C*": 0.62}, "most_limiting_step": "The face is still slowly filling with C, of which the doses remove less than they bring."}}, "RPBE": {"outcomes": {"50 to 650 °C": "no growth of Mo, with solid C favoured"}, "°C": [100, 150, 200, 250, 300, 350, 400], "Mo in a cycle": [0, 0, 0, 0, 0, 0, 0], "Mo from the precursor alone, with no sink for its carbon": [0, 0, 0, 0, 0, 0, 0], "Mo from the precursor alone, if its residues can form solids, and its carbon graphite, with no barrier": [0, 0, 0, 0, 0, 2.4, 21], "C left in broken ligands by its first dose": [4.5, 4.5, 4.5, 4.5, 4.6, 5.3, 8.5], "at_400_°C_where_the_cycles_give_no_growth": {"left_on_each_nm2": {"C2*": 5.8, "N*": 1.5, "C*": 0.94, "O*": 0.088}, "most_limiting_step": "The face is still slowly filling with C, of which the doses remove less than they bring."}}, "rev-vdW-DF2, if every adsorbate crowds every other": {"50 to 100 °C": "no growth of Mo, with solid MoC favoured", "125 to 650 °C": "no growth of Mo, with solid C favoured"}}, "one_simulated_cycle": {"about": "Cycle 100 of rev-vdW-DF2's simulation at 400 °C, on each nm². Only the largest amounts are given.", "doses": [{"dose": "Mo(CH2CHCH2)Cp(CO)2", "gases_given_off_less_taken_up": {}, "left_after_its_purge": {"C2*": 2.4, "N*": 1.5, "MoCp(CO)2*": 1.5, "C*": 0.51, "O*": 0.067}}, {"dose": "(CH3)2NNH2", "gases_given_off_less_taken_up": {"H2(g)": 0.019, "(CH3)2NNH2(g)": -0.013, "CH3NCH2(g)": 0.013}, "left_after_its_purge": {"C2*": 2.4, "N*": 1.5, "MoCp(CO)2*": 1.5, "C*": 0.51, "O*": 0.067}}], "atoms_still_piling_up_in_each_cycle": {"N": 0.013}}, "simulated_window_up_to_400_°C": {"rev-vdW-DF2": "none", "r²SCAN+rVV10": "none", "optB88-vdW": "none", "RPBE": "none", "agreement": "No functional has one.", "rev-vdW-DF2, if every adsorbate crowds every other": "none"}}